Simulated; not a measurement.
{"formula": "AlP", "space_group": "F-43m", "property": "a dopant's or impurity's charge states, levels and formation energy", "of": {"defect": "Ti on Al's site"}, "series": ["Guests on Al's site in AlP (F-43m)", "Ti on Al's site in different crystals"], "results": {"r²SCAN": {"method": {"name": "r²SCAN supercell at one k-point, searched from several starting structures in PBEsol, corrected for its size, and set against HSE06's band edges, with the energies of the states that are stable or nearly so from a larger supercell of 128 atoms", "program": "VASP 6.6.1 for the supercells and the alignment of the band edges, and our DFT code for the host's permittivities, gap in HSE06 and competing phases, with our own scripts for the search, the relaxations and the size correction", "known_error": "As it's run here, against 45 measured levels of 3d metals on a site (19 in Si or Ge), this method was 0.21 eV off on average, or 17% of the gap (101% at worst), and mostly too high, where guessing mid-gap is 24% off. Any that it didn't find in the gap (8) count as at its edge. That missed our pass mark, since it often mistook the change from one guest to another. As it's run here, 30 levels of 3d metals were 0.19 eV from measured ones on average, or 22% of their mean depth, and mostly too high. Any that it didn't find in the gap (1) count as at its edge. The tests of the method as it's run here weren't blind: the calculation, and our rules for which values count, were refined after results on those cases had been seen, though nothing was fitted to them. With earlier builds and no larger supercell, a blind test passed our mark on 28 levels of Ti to Cu, nearly all in tetrahedral semiconductors, whose depths were 0.18 eV from measured ones on average (21% of the mean depth), though both in gaps of over 3.5 eV were 0.8 eV too high. Formation energies were checked only for 8 interstitial 3d metals in Si, and were 0.43 eV (16%) from measured ones on average, and mostly too low.", "formation_energies": "They are VASP's, all lowered by 0.02 eV, which is our DFT code's difference from it on single points at a charge of +1, each with its own elements. That is because VASP's PAW files here are lighter."}, "values": {"host_band_gap_in_HSE06_eV": 2.28, "stable_charges": [1, 0, -1], "transition_levels": [{"charges": "+1/0", "above_valence_band_eV": 1.32, "below_conduction_band_eV": 0.96}, {"charges": "0/-1", "above_valence_band_eV": 2.19, "below_conduction_band_eV": 0.09}], "formation_energy_with_fermi_level_at_valence_band_top_eV": {"+1": 0.71, "0": 2.03, "-1": 4.22, "-2": 7.45}, "formation_energy_with_fermi_level_in_mid_gap_eV": 1.85, "growth_for_these_energies": {"favours_the_defect": "most", "chemical_potentials_from_elements_at_0_K_eV": {"Ti": -1.31, "Al": -0.16}, "in_equilibrium_with": ["solid TiP from the Materials Project"]}, "unpaired_electrons": {"+1": 0, "0": 1, "-1": 2}, "capture_of_a_carrier": {"charge_before": 0, "captures": "hole", "zero_phonon_line_eV": 1.32, "relaxation_energy_eV": 0.17, "mean_phonon_energy_meV": 47, "huang_rhys_factor": 3.7, "classical_barrier_to_nonradiative_capture_eV": 1.91, "emission_peak_if_radiative_eV": 1.15, "emission_width_at_300_K_eV": 0.25}}, "bader_charges": {"method": "Bader's partition of r²SCAN's density in our DFT code, on VASP's structures and spins, in units of e. They are usually much smaller than formal charges.", "by_the_cell's_charge": {"+1": {"guest": 1.65, "atom_that_it_replaces": 2.21, "nearest_neighbours": [{"element": "P", "count": 4, "mean_charge": -1.92, "in_the_perfect_crystal": -2.21}]}, "0": {"guest": 1.53, "atom_that_it_replaces": 2.21, "nearest_neighbours": [{"element": "P", "count": 4, "mean_charge": -2.04, "in_the_perfect_crystal": -2.21}]}, "−1": {"guest": 1.34, "atom_that_it_replaces": 2.21, "nearest_neighbours": [{"element": "P", "count": 4, "mean_charge": -2.13, "in_the_perfect_crystal": -2.21}]}}}, "second_code": {"method": "Our DFT code repeated the stable states in r²SCAN as single points on VASP's structures and spins, with its own PAW files and its own energies of the elements. It then searched each for a lower electronic state, with the spin free and the atoms held. The structures, the band edges, any change in a larger supercell and any hydrogen-like estimate are taken from the first calculation, so those aren't checked.", "levels_above_valence_band": {"(+1/0)": {"VASP_eV": 1.32, "dft_eV": 1.29, "difference_as_percent_of_the_gap": -1.4}, "(0/−1)": {"VASP_eV": 2.19, "dft_eV": 2.18, "difference_as_percent_of_the_gap": -0.4}}, "formation_energy_from_the_elements_in_mid_gap": {"VASP_eV": 0.72, "dft_eV": 0.7, "difference_as_percent": -2.6}, "search_by_charge": {"+1": "It found no state more than 0.05 eV lower.", "0": "It found no state more than 0.05 eV lower.", "−1": "It found no state more than 0.05 eV lower."}}, "g0w0": {"method": "Our DFT code ran G₀W₀ from r²SCAN, without spin–orbit coupling, on the host's own cell, with a k-mesh of 4×4×4, and on the defect's closed shells, with the supercell's 54 sites and one k-point. A closed shell's quasiparticle gives the level with the atoms held, and our own code corrects that for the cell's size, taking its charge as a point. VASP's energy of the relaxation that follows is added where an electron leaves, and subtracted where one arrives. A level that takes several electrons at once is the mean of its steps. These levels weren't converged in the cell's size or checked against measurements, and a d or f level can depend strongly on the functional from which G₀W₀ starts.", "host's_gap_eV": 2.67, "levels": {"(+1/0)": {"r²SCAN's_level_as_percent_of_HSE06's_gap": 58, "G₀W₀'s_level_above_its_valence_band_eV": 1.51, "as_percent_of_its_gap": 57, "steps": [{"from_charge": 1, "to_charge": 0, "G₀W₀'s_level_with_the_atoms_held_eV": 1.69, "r²SCAN's_relaxation_energy_eV": 0.17, "change_in_a_larger_supercell_eV": -0.01}]}}}}, "HSE06": {"method": {"name": "HSE06 supercell at one k-point, with the atoms relaxed from where r²SCAN left them after a search in PBEsol, and corrected for its size, with r²SCAN's changes of energy in a larger supercell of 128 atoms", "program": "Our DFT code, after the semilocal runs in VASP 6.6.1, with our own scripts for the search, the relaxations and the size correction", "known_error": "As it's run here, against 45 measured levels of 3d metals on a site (19 in Si or Ge), this method was 0.18 eV off on average, or 16% of the gap (101% at worst), where guessing mid-gap is 24% off. Any that it didn't find in the gap (7) count as at its edge. That missed our pass mark, since it often mistook the change from one guest to another. As it's run here, 30 levels of 3d metals were 0.18 eV from measured ones on average, or 21% of their mean depth. Any that it didn't find in the gap (5) count as at its edge. The tests of the method as it's run here weren't blind: the calculation, and our rules for which values count, were refined after results on those cases had been seen, though nothing was fitted to them."}, "values": {"host_band_gap_eV": 2.28, "stable_charges": [1, 0, -1], "transition_levels": [{"charges": "+1/0", "above_valence_band_eV": 0.98, "below_conduction_band_eV": 1.3}, {"charges": "0/-1", "above_valence_band_eV": 2.12, "below_conduction_band_eV": 0.17}], "capture_of_a_carrier": {"charge_before": 1, "captures": "electron", "zero_phonon_line_eV": 1.3, "relaxation_energy_eV": 0.21, "mean_phonon_energy_meV": 49, "huang_rhys_factor": 4.3, "classical_barrier_to_nonradiative_capture_eV": 1.43, "emission_peak_if_radiative_eV": 1.09, "emission_width_at_300_K_eV": 0.28}}}, "DD-RSH-CAM": {"method": {"name": "DD-RSH-CAM supercell at one k-point, with the atoms relaxed from where r²SCAN left them after a search in PBEsol, and corrected for its size, with r²SCAN's changes of energy in a larger supercell of 128 atoms", "program": "Our DFT code, after the semilocal runs in VASP 6.6.1, with our own scripts for the search, the relaxations and the size correction", "known_error": "As it's run here, against 42 measured levels of 3d metals on a site (19 in Si or Ge), this method was 0.23 eV off on average, or 19% of the gap (89% at worst), where guessing mid-gap is 24% off. Any that it didn't find in the gap (7) count as at its edge. That missed our pass mark, since it often mistook the change from one guest to another. It gave no value for 3 more. As it's run here, 27 levels of 3d metals were 0.44 eV from measured ones on average, or 51% of their mean depth. We count that as a miss. Any that it didn't find in the gap (7) count as at its edge. It gave no value for 3 more, which may be the harder ones. The tests of the method as it's run here weren't blind: the calculation, and our rules for which values count, were refined after results on those cases had been seen, though nothing was fitted to them."}, "values": {"host_band_gap_eV": 2.49, "stable_charges": [1, 0, -1], "transition_levels": [{"charges": "+1/0", "above_valence_band_eV": 0.89, "below_conduction_band_eV": 1.6}, {"charges": "0/-1", "above_valence_band_eV": 2.17, "below_conduction_band_eV": 0.32}], "capture_of_a_carrier": {"charge_before": 1, "captures": "electron", "zero_phonon_line_eV": 1.6, "relaxation_energy_eV": 0.24, "mean_phonon_energy_meV": 49, "huang_rhys_factor": 5.0, "classical_barrier_to_nonradiative_capture_eV": 1.89, "emission_peak_if_radiative_eV": 1.36, "emission_width_at_300_K_eV": 0.3}}}}, "agreement": "The functionals r²SCAN, HSE06 and DD-RSH-CAM agree that this defect can turn positive (a donor level) or negative (an acceptor level), and that it is stable at a charge of +1, 0 and −1. A level counts here however deep it is, and needn't dope the crystal. Of the levels that can be compared, (+1/0) differs most: r²SCAN, HSE06 and DD-RSH-CAM put it 58%, 43% and 36% of the way up their gaps, and differ by 22% of the gap. These results aren't independent: the hybrids start from r²SCAN's structures and spins, or from each other's, and try no other charge, and r²SCAN takes HSE06's band edges.", "formation_energy_from_the_elements_in_mid_gap": {"about": "The guest comes from its element at 0 K, and any atom that it replaces returns to its own, so no compound limits their chemical potentials. The Fermi level is in the middle of HSE06's gap, and each method has its own lowest charge there. The elements have r²SCAN's structures and magnetic orders in each method, but for weak moments and moves worth under 0.05 eV, and any change that r²SCAN found in a larger supercell is added in each. Unless it's noted otherwise, the r²SCAN and rev-vdW-DF2 values are VASP's, shifted by our DFT code's difference from it on single points in r²SCAN. The HSE06 value comes from the same code and supercells as its levels, with no dispersion forces. The rev-vdW-DF2 value comes from single points in VASP on r²SCAN's structures and spins, at each charge within 0.5 eV of the lowest in r²SCAN. HSE06's and rev-vdW-DF2's formation energies haven't been checked against measurements. The charge in mid-gap is +1 in r²SCAN, 0 in HSE06, +1 in rev-vdW-DF2. HSE06's value rests on elemental Ti, and a hybrid is poorly suited to a metal with partly filled d bands.", "r²SCAN": {"program": "VASP, shifted towards our DFT code", "charge": 1, "energy_eV": 0.7}, "HSE06": {"program": "our DFT code", "charge": 0, "energy_eV": 0.63, "by_charge_with_fermi_level_at_valence_band_top_eV": {"+1": -0.35, "0": 0.63, "−1": 2.75}}, "rev-vdW-DF2": {"program": "VASP, shifted towards our DFT code", "charge": 1, "energy_eV": 0.89}, "agreement": {"on_the_sign": "they agree", "spread_eV": 0.26, "spread_as_percent_of_the_mean_size": 35}}, "explaining_quantities": {"about": "These are for the first supercell, and the charges that came out stable, except those whose energy is only an estimate. Each functional relaxes from the last one's structure, and stops once it's predicted to gain under 8 meV more (16 in r²SCAN, after its first step), so distances may be a few hundredths of an Å off its own minimum, or still the last one's. One k-point can split bonds that should be equal, by as much as 6% for a soft centre in a narrow gap, and so a splitting of that size doesn't show a real distortion. A guest's move off its site may be false too. Orbitals are Kohn–Sham ones at the supercell's one k-point, which misses the band edges, and count from that functional's own valence-band top with no correction for the cell's charge, so they aren't transition levels. The nearest atoms needn't all be bonded.", "host_band_edges_on_r²SCAN's_structure_with_the_mean_potentials_aligned": {"r²SCAN": {"valence_band_top_eV": 0.0, "conduction_band_bottom_eV": 1.93}, "HSE06": {"valence_band_top_eV": -0.3, "conduction_band_bottom_eV": 1.98}}, "host_static_permittivity_in_r²SCAN_principal_values": [9.5, 9.5, 9.5], "r²SCAN": {"moments_and_shares": "within VASP's atomic spheres", "nearest_atoms_of_the_replaced_atom_Å": {"P": [2.37, 2.37, 2.37, 2.37]}, "by_charge": {"+1": {"nearest_atoms_Å": {"P": [2.41, 2.41, 2.42, 2.42]}, "guest_off_its_site_Å": 0.06, "largest_move_of_a_host_atom_Å": 0.07, "the_cell's_moment_μB": 0, "highest_filled_orbital": {"eV": -0.18, "percent_on_the_guest": 4}, "lowest_empty_orbital": {"eV": 1.31, "percent_on_the_guest": 90}}, "0": {"nearest_atoms_Å": {"P": [2.43, 2.43, 2.45, 2.45]}, "guest_off_its_site_Å": 0.05, "largest_move_of_a_host_atom_Å": 0.1, "the_cell's_moment_μB": 1, "moment_on_the_guest_μB": 0.84, "highest_filled_orbital": {"eV": 1.18, "percent_on_the_guest": 90}, "lowest_empty_orbital": {"eV": 1.73, "percent_on_the_guest": 90}}, "-1": {"nearest_atoms_Å": {"P": [2.44, 2.44, 2.47, 2.47]}, "guest_off_its_site_Å": 0.01, "largest_move_of_a_host_atom_Å": 0.09, "the_cell's_moment_μB": 2, "moment_on_the_guest_μB": 1.4, "highest_filled_orbital": {"eV": 1.87, "percent_on_the_guest": 90}, "lowest_empty_orbital": {"eV": 2.46, "percent_on_the_guest": 47}}}}, "HSE06": {"moments_and_shares": "Hirshfeld's and Voronoi's, in our DFT code", "nearest_atoms_of_the_replaced_atom_Å": {"P": [2.37, 2.37, 2.37, 2.37]}, "by_charge": {"+1": {"nearest_atoms_Å": {"P": [2.38, 2.38, 2.39, 2.4]}, "guest_off_its_site_Å": 0.07, "largest_move_of_a_host_atom_Å": 0.05, "the_cell's_moment_μB": 0, "highest_filled_orbital": {"eV": -0.23, "percent_on_the_guest": 2}, "lowest_empty_orbital": {"eV": 2.0, "percent_on_the_guest": 65}}, "0": {"nearest_atoms_Å": {"P": [2.42, 2.42, 2.44, 2.44]}, "guest_off_its_site_Å": 0.06, "largest_move_of_a_host_atom_Å": 0.09, "the_cell's_moment_μB": 1, "moment_on_the_guest_μB": 0.89, "highest_filled_orbital": {"eV": 0.4, "percent_on_the_guest": 66}, "lowest_empty_orbital": {"eV": 2.51, "percent_on_the_guest": 57}}, "-1": {"nearest_atoms_Å": {"P": [2.45, 2.45, 2.47, 2.47]}, "guest_off_its_site_Å": 0.01, "largest_move_of_a_host_atom_Å": 0.1, "the_cell's_moment_μB": 2, "moment_on_the_guest_μB": 1.55, "highest_filled_orbital": {"eV": 1.5, "percent_on_the_guest": 70}, "lowest_empty_orbital": {"eV": 2.88, "percent_on_the_guest": 8}}}}, "DD-RSH-CAM": {"moments_and_shares": "Hirshfeld's and Voronoi's, in our DFT code", "nearest_atoms_of_the_replaced_atom_Å": {"P": [2.37, 2.37, 2.37, 2.37]}, "by_charge": {"+1": {"nearest_atoms_Å": {"P": [2.38, 2.38, 2.39, 2.4]}, "guest_off_its_site_Å": 0.07, "largest_move_of_a_host_atom_Å": 0.05, "the_cell's_moment_μB": 0, "highest_filled_orbital": {"eV": -0.24, "percent_on_the_guest": 2}, "lowest_empty_orbital": {"eV": 2.42, "percent_on_the_guest": 58}}, "0": {"nearest_atoms_Å": {"P": [2.43, 2.43, 2.45, 2.46]}, "guest_off_its_site_Å": 0.06, "largest_move_of_a_host_atom_Å": 0.1, "the_cell's_moment_μB": 1, "moment_on_the_guest_μB": 0.92, "highest_filled_orbital": {"eV": -0.18, "percent_on_the_guest": 2}, "lowest_empty_orbital": {"eV": 2.86, "percent_on_the_guest": 29}}, "-1": {"nearest_atoms_Å": {"P": [2.47, 2.47, 2.49, 2.49]}, "guest_off_its_site_Å": 0.01, "largest_move_of_a_host_atom_Å": 0.11, "the_cell's_moment_μB": 2, "moment_on_the_guest_μB": 1.63, "highest_filled_orbital": {"eV": 1.03, "percent_on_the_guest": 72}, "lowest_empty_orbital": {"eV": 3.11, "percent_on_the_guest": 5}}}}}, "structure": {"host": {"relaxed_in": "r²SCAN", "relaxed_by": "our DFT code", "cell": {"a": 5.478}, "sites": [["Al", "4a", 0, 0, 0], ["P", "4c", 0.25, 0.25, 0.25]], "starting_structure": "a measured one from the Crystallography Open Database"}, "defect_in_r²SCAN": {"supercell_vectors_Å": [[-8.218, 0.0, 8.218], [0.0, 8.218, 8.218], [-8.218, 8.218, 0.0]], "the_16_nearest_atoms_from_the_guest_by_charge_Å": {"+1": [["P", 1.41, -1.34, -1.42], ["P", -1.42, -1.35, 1.4], ["P", 1.37, 1.45, 1.36], ["P", -1.37, 1.44, -1.38], ["Al", 2.77, -2.71, 0.01], ["Al", 0.01, -2.71, 2.77], ["Al", -0.03, -2.71, -2.78], ["Al", -2.78, -2.71, -0.03], ["Al", 2.75, 0.04, 2.75], ["Al", -2.76, 0.04, -2.76], ["Al", -2.77, 0.09, 2.75], ["Al", 2.76, 0.09, -2.77], ["Al", -0.04, 2.81, 2.74], ["Al", -2.75, 2.81, 0.03], ["Al", 2.75, 2.82, -0.04], ["Al", 0.03, 2.81, -2.76]], "0": [["P", 1.43, -1.37, -1.41], ["P", -1.45, -1.37, 1.4], ["P", 1.4, 1.44, 1.39], ["P", -1.42, 1.44, -1.39], ["Al", -0.01, -2.7, 2.74], ["Al", -0.01, -2.7, -2.75], ["Al", 2.77, -2.72, 0.0], ["Al", -2.78, -2.72, -0.01], ["Al", 2.75, 0.05, 2.75], ["Al", 2.75, 0.05, -2.76], ["Al", -2.76, 0.05, -2.75], ["Al", -2.76, 0.06, 2.75], ["Al", -0.01, 2.79, 2.74], ["Al", -0.01, 2.79, -2.74], ["Al", 2.74, 2.79, -0.01], ["Al", -2.75, 2.79, 0.01]], "-1": [["P", 1.41, -1.41, -1.41], ["P", -1.41, -1.41, 1.41], ["P", 1.42, 1.44, 1.42], ["P", -1.42, 1.44, -1.42], ["Al", 0.02, -2.74, -2.73], ["Al", -2.73, -2.74, 0.02], ["Al", 2.74, -2.74, -0.01], ["Al", -2.74, -0.01, 2.74], ["Al", 2.74, 0.03, 2.74], ["Al", -0.02, -2.74, 2.74], ["Al", 2.74, -0.01, -2.74], ["Al", -2.74, 0.03, -2.74], ["Al", -2.74, 2.76, -0.01], ["Al", 0.02, 2.75, 2.74], ["Al", -0.02, 2.76, -2.74], ["Al", 2.74, 2.76, 0.02]]}}}, "notes": {"on all the methods": ["Charges from +1 to −3 were calculated, in a supercell of 54 atoms whose images lie 11.6 Å apart. There, at one mean-value k-point, away from Γ, VASP relaxed 30 defect structures with PBEsol, and then, with r²SCAN, the best at each charge that the defect held. A relaxation stops, often at its first step in the second functional, once it is predicted to gain under 4 meV more in the first or 8 meV in the second (16 after its first step), and that gain is counted. One that runs out of steps may have up to 50 meV left. The size correction (after Kumagai and Oba) uses a static permittivity of 9.5. Of the structures in PBEsol, 12 began from random distortions, at charges of +1, 0 and −1. Where PBEsol left other forms near the best there, the lowest few were relaxed in r²SCAN too. That stage found no clearly lower state that is counted.", "Only the nearest neighbours are listed, so longer bonds may be left out.", "Every value leaves out spin–orbit coupling, which in r²SCAN narrows the host's gap by 0.02 eV (1%).", "The host was relaxed with its symmetry kept. On a coarser k-mesh that both codes took, VASP's gap with the supercell's PAW files differs from our DFT code's in HSE06 by +0.004 eV (+0.2%), and in DD-RSH-CAM by +0.014 eV (+0.6%).", "DD-RSH-CAM's share of exact exchange comes from the electronic permittivity in r²SCAN, and wasn't made self-consistent. Fitted to the screening in the random-phase approximation on r²SCAN's bands, its inverse range is 1.23 Å⁻¹.", "The search can still miss a lower structure. In 91 settled defects of a random sample, twelve further random starting structures at each charge that they held lowered the least energy at some Fermi level by over 0.1 eV in 11, in r²SCAN's first supercell. The median of those falls was 0.4 eV (17% of the gap), and the largest 1.9 eV. Counting unstable charges too, 27 of 424 states fell by over 0.1 eV. This record's values include no such further random structures.", "To scale any error here, 0.1 eV is 4.4% of this crystal's gap in HSE06. The tests and other runs of ours that the methods' notes cite mostly used earlier builds of the programs."], "on r²SCAN": ["Aligned by the mean electrostatic potential, HSE06's valence-band top lies 0.30 eV below r²SCAN's, and its conduction-band bottom 0.05 eV above r²SCAN's, whose gap is 1.93 eV with the supercell's settings. Unless it is said below, a deep level stays put while those edges move, so its depth changes by that edge's shift.", "With r²SCAN, VASP also relaxed the states that are stable or nearly so in a larger supercell, of 128 atoms whose images lie 15.5 Å apart, and corrected them likewise. That changed their energies by +0.02 eV at +1, +0.01 eV at 0 and −0.02 eV at −1. The results include those changes, while the structures and the relaxation that follows a capture are the first cell's. Any other charge takes the change of the nearest one that was repeated. Counting from the valence-band top, the first cell alone gave (+1/0) at 1.33 eV; (0/−1) at 2.23 eV.", "At a charge of +1, it has 4 P at 2.41 Å, where Al had 4 P at 2.37 Å. At a charge of 0, with one unpaired electron and 88% of the atoms' spin on one Ti, it has 4 P at 2.44 Å, where Al had 4 P at 2.37 Å. At a charge of −1, with two unpaired electrons and 88% of the atoms' spin on one Ti, it has 4 P at 2.44 to 2.47 Å, where Al had 4 P at 2.37 Å.", "At a charge of 0 the defect can capture a hole from the valence-band top, which frees 1.32 eV. The atoms then move, by 0.7 amu^½ Å in mass-weighted distance, and give 0.17 eV to phonons, so the emission peaks at 1.15 eV. Of that relaxation, 0.05 eV is the correction for the cell's size, mostly for the ions' polarisation beyond it. The motion and its forces are only those within the cell. By the forces that set off that motion, the phonons' mean energy is 47 meV, and so the Huang–Rhys factor is 3.7. That makes the band 0.21 eV wide at half its height in the cold, and 0.25 eV at 300 K. The two states' parabolas cross 1.9 eV up, which is the classical barrier to capture without light. Any error in HSE06's gap passes into these energies. Stiff modes rule the phonons' mean energy, so the Huang–Rhys factor is a lower bound. This isn't the light of a transition within Ti's own d or f shells, which wasn't calculated. In our tests of an earlier version of this method in GaN, emission peaks were 0.15 to 0.9 eV too low, or 4 to 26% of its gap.", "Where Ti has a partly filled d or f shell, its levels are less sure, since r²SCAN misplaces such a shell.", "No formation energy is given at a charge of −3, where the spin that lay lowest in PBEsol had some of its charge in a band, so that the one that was kept may be an excited state.", "At a charge of −2, where it isn't stable, the last carriers may be the band's own, which only so small a cell holds near the defect. The level (0/−1) lies so near the conduction-band bottom that the charge −1 may not be stable.", "The chemical potentials rest on energies at 0 K in r²SCAN, by our DFT code, of the elements, the host and any competing phases, each relaxed within its symmetry and searched for lower magnetic states in small cells. Those phases were picked from lists of known and predicted crystals by earlier calculations and learned potentials' estimates, so one may have been missed. Unmeasured cells that seem to be only the host with a little of the guest weren't counted.", "The formation energy depends only on the difference between the two chemical potentials, and other pairs may give the same."], "on HSE06": ["Our DFT code then relaxed the perfect cell and six of the defect's structures in HSE06, on the same lattice. The perfect cell's atoms hardly moved. The valence-band top is the perfect cell's highest level, moved by HSE06's step from its k-point to the true top, and the gap of 2.3 eV is HSE06's by our DFT code.", "At each structure's end our DFT code searched for a lower electronic state, with the net spin free. The atoms were held in that search, so it can miss a state that is lower only once they have moved. At a charge of −3 it found a state 0.70 eV lower, with a net moment of 2.0 μB, which isn't counted, since a carrier is in a band or a wide orbital there, which gains too much by exchange with itself in so small a cell.", "With r²SCAN, VASP also relaxed the states that are stable or nearly so in a larger supercell, of 128 atoms whose images lie 15.5 Å apart, and corrected them likewise. That changed their energies by +0.02 eV at +1, +0.01 eV at 0 and −0.02 eV at −1. HSE06 wasn't run in that cell, and its energies at those charges are given the same changes. Any other charge takes the change of the nearest one that was repeated.", "As the Fermi level rises through the gap, the defect's charge goes from +1 to 0, then −1. (+1/0) lies 0.98 eV above the valence-band top and 1.30 eV below the conduction-band bottom. (0/−1) lies 2.12 eV above the valence-band top and 0.17 eV below the conduction-band bottom.", "Counting from the valence-band top, the study from r²SCAN's energies, in the same gap, has (+1/0) at 1.32 eV; (0/−1) at 2.19 eV.", "At a charge of +1, it has 4 P at 2.39 Å, where Al had 4 P at 2.37 Å. At a charge of 0, with one unpaired electron and 88% of the atoms' spin on one Ti, it has 4 P at 2.43 Å, where Al had 4 P at 2.37 Å. At a charge of −1, with two unpaired electrons and 78% of the atoms' spin on one Ti, it has 4 P at 2.45 to 2.47 Å, where Al had 4 P at 2.37 Å.", "The defect's own relaxation in HSE06 gained 0.02 eV at +1, 0.00 eV at 0, 0.00 eV at −1, 0.01 eV at −2 and 0.05 eV at −3.", "At a charge of +1 the defect can capture an electron from the conduction-band bottom, which frees 1.30 eV. The atoms then move, by 0.9 amu^½ Å in mass-weighted distance, and give 0.21 eV to phonons, so the emission peaks at 1.09 eV. Of that relaxation, 0.06 eV is the correction for the cell's size, mostly for the ions' polarisation beyond it. The motion and its forces are only those within the cell. By the forces that set off that motion, the phonons' mean energy is 49 meV, and so the Huang–Rhys factor is 4.3. That makes the band 0.24 eV wide at half its height in the cold, and 0.28 eV at 300 K. The two states' parabolas cross 1.4 eV up, which is the classical barrier to capture without light. Any error in HSE06's gap passes into these energies. Stiff modes rule the phonons' mean energy, so the Huang–Rhys factor is a lower bound. This isn't the light of a transition within Ti's own d or f shells, which wasn't calculated. This hybrid's light, as it's calculated here, wasn't checked against measurement.", "Where Ti has a partly filled d or f shell, its levels are less sure, since its starting structures and spins come from semilocal functionals, and a hybrid too can misplace such a shell."], "on DD-RSH-CAM": ["Our DFT code then relaxed the perfect cell and six of the defect's structures in DD-RSH-CAM, on the same lattice. The perfect cell's atoms hardly moved. The valence-band top is the perfect cell's highest level, moved by DD-RSH-CAM's step from its k-point to the true top, and the gap of 2.5 eV is DD-RSH-CAM's by our DFT code. DD-RSH-CAM's share of exact exchange falls from 100% at short range to 14% at long range, which is the inverse of the crystal's electronic permittivity, and is half way between at 0.4 Å.", "At each structure's end our DFT code searched for a lower electronic state, with the net spin free. The atoms were held in that search, so it can miss a state that is lower only once they have moved. For the states that count it found none more than 0.03 eV lower.", "With r²SCAN, VASP also relaxed the states that are stable or nearly so in a larger supercell, of 128 atoms whose images lie 15.5 Å apart, and corrected them likewise. That changed their energies by +0.02 eV at +1, +0.01 eV at 0 and −0.02 eV at −1. DD-RSH-CAM wasn't run in that cell, and its energies at those charges are given the same changes. Any other charge takes the change of the nearest one that was repeated.", "As the Fermi level rises through the gap, the defect's charge goes from +1 to 0, then −1. (+1/0) lies 0.89 eV above the valence-band top and 1.60 eV below the conduction-band bottom. (0/−1) lies 2.17 eV above the valence-band top and 0.32 eV below the conduction-band bottom.", "Counting from the valence-band top, the study from r²SCAN's energies, in HSE06's gap of 2.3 eV, has (+1/0) at 1.32 eV; (0/−1) at 2.19 eV. That puts (+1/0) 0.96 eV and (0/−1) 0.09 eV below HSE06's conduction-band bottom.", "At a charge of +1, it has 4 P at 2.39 Å, where Al had 4 P at 2.37 Å. At a charge of 0, with one unpaired electron and 91% of the atoms' spin on one Ti, it has 4 P at 2.43 to 2.46 Å, where Al had 4 P at 2.37 Å. At a charge of −1, with two unpaired electrons and 82% of the atoms' spin on one Ti, it has 4 P at 2.48 Å, where Al had 4 P at 2.37 Å.", "In DD-RSH-CAM some of the charge is in a band at a charge of −2 and −3, so those are left out.", "The defect's own relaxation in DD-RSH-CAM gained 0.02 eV at +1, 0.00 eV at 0 and 0.01 eV at −1.", "At a charge of +1 the defect can capture an electron from the conduction-band bottom, which frees 1.60 eV. The atoms then move, by 0.9 amu^½ Å in mass-weighted distance, and give 0.24 eV to phonons, so the emission peaks at 1.36 eV. Of that relaxation, 0.06 eV is the correction for the cell's size, mostly for the ions' polarisation beyond it. The motion and its forces are only those within the cell. By the forces that set off that motion, the phonons' mean energy is 49 meV, and so the Huang–Rhys factor is 5.0. That makes the band 0.26 eV wide at half its height in the cold, and 0.30 eV at 300 K. The two states' parabolas cross 1.9 eV up, which is the classical barrier to capture without light. Any error in DD-RSH-CAM's gap passes into these energies. Stiff modes rule the phonons' mean energy, so the Huang–Rhys factor is a lower bound. This isn't the light of a transition within Ti's own d or f shells, which wasn't calculated. This hybrid's light, as it's calculated here, wasn't checked against measurement.", "Where Ti has a partly filled d or f shell, its levels are less sure, since its starting structures and spins come from semilocal functionals, and a hybrid too can misplace such a shell."]}, "run_times": ["HSE06 single point, with a search for lower states, in our DFT code, 2 runs (54 atoms): 373 to 704 s each on 8 vCPUs (Intel Xeon).", "HSE06 relaxation, with a search for lower states, in our DFT code, 7 runs (54 atoms): 53 to 693 s each on 8 vCPUs (Intel Xeon).", "HSE06 band edges of the host in our DFT code (2 atoms): 23 s on 16 vCPUs (Intel Xeon).", "DD-RSH-CAM single point, with a search for lower states, in our DFT code, 2 runs (54 atoms): 457 to 1,267 s each on 8 vCPUs (Intel Xeon).", "DD-RSH-CAM relaxation, with a search for lower states, in our DFT code, 7 runs (54 atoms): 278 to 1,181 s each on 8 vCPUs (Intel Xeon).", "DD-RSH-CAM band edges of the host in our DFT code (2 atoms): 28 s on 16 vCPUs (Intel Xeon).", "HSE06 single point of a reference in our DFT code, 2 runs (1 to 2 atoms): 9 to 21 s each on 8 vCPUs (AMD EPYC).", "r²SCAN single point, with a search for lower states, in our DFT code, 4 runs (54 atoms): 27 to 58 s each on 8 vCPUs (AMD EPYC).", "r²SCAN single point of a reference in our DFT code, 2 runs (1 to 2 atoms): 5 to 7 s each on 8 vCPUs (AMD EPYC, Intel Xeon).", "G₀W₀ of the host in our DFT code (2 atoms): 8 s on 16 vCPUs (AMD EPYC).", "G₀W₀ of a doped supercell in our DFT code (54 atoms): 29 s on 16 vCPUs (AMD EPYC)."]}